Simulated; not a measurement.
{"formula": "KAlF4", "space_group": "P4/mmm", "property": "band gap under pressure", "method": {"name": "r²SCAN, from cells of slightly less and more volume with the shape and atoms relaxed, at 0 K", "program": "dft", "known_error": "In our tests of r²SCAN on nine mostly stiff crystals without moments, the gap's dE/d ln V was on average 1.0 eV from the measured one and its dE/dP 7 meV per GPa, though a soft crystal's error per GPa can be many times that."}, "notes": ["The remaining notes are on the crystal's structure and ground state.", "A real form can lie above another if it is made at high pressure or temperature. DFT can also misrank two forms, as r²SCAN puts rutile above anatase, and hcp Co above bcc.", "The gap of a halide in r²SCAN is typically 25 to 35% too narrow, by our tests."], "values": {"gap_slope_with_pressure_meV_per_GPa": 80.8, "gap_slope_with_log_volume_eV": -5.24, "least_direct_gap_slope_with_log_volume_eV": -5.77, "hydrostatic_bulk_modulus_GPa": 64.9}, "structure": {"cell": {"a": 3.619, "c": 6.165}, "sites": [["K", "1a", 0, 0, 0], ["Al", "1d", 0.5, 0.5, 0.5], ["F", "2e", 0, 0.5, 0.5], ["F", "2h", 0.5, 0.5, 0.213]], "relaxed_in": "r²SCAN", "starting_structure": "a calculated one from the Materials Project"}, "ground_state": {"method": "r²SCAN", "program": "dft", "energy_above_hull_meV_per_atom": 15, "band_gap_eV": 7.92, "magnetic_order": "none"}, "notes_on_the_results": {"notes": ["With 2% less and more volume (steps of 0.02 in ln V), and the shape and atoms relaxed, the pressure changes by +1.37 and −1.23 GPa, which is a bulk modulus of 64.9 GPa. Each 1% of volume changes a by 0.26% and c by 0.49%.", "The r²SCAN gap changes by +104 meV when squeezed and by −105 meV when stretched, so dE/d ln V is −5.24 eV and dE/dP is 80.8 meV per GPa.", "The least direct gap changes by +116 meV when squeezed and by −115 meV when stretched, so its dE/d ln V is −5.77 eV and its dE/dP is 89.0 meV per GPa.", "The remaining notes are on the crystal's structure and ground state.", "The crystal lies 15 meV per atom above another structure of this formula, a measured one (COD 1000208) in space group P2_1/m."]}, "run_times": {"this_property": ["r²SCAN relaxation in a fixed cell, 5 runs (6 atoms, 486 k-points): from 5 s (1 step) to 9 s (3 steps) on 4 vCPUs (Intel Xeon), summing to 37 s.", "r²SCAN single point with band energies, 3 runs (6 atoms, bands at 46 k-points): from 7 s (128 k-points) to 7 s (100 k-points) on 4 vCPUs (Intel Xeon), summing to 21 s.", "Together these used 3.9 vCPU-minutes."]}}